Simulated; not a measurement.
{"formula": "Ti4NiRu3", "space_group": "Pmmm", "property": "electric field gradients and quadrupole couplings", "method": {"name": "r²SCAN", "program": "dft", "known_error": "In our tests on 74 crystals, none a known magnet or with a U, 83 quadrupole couplings lay typically 10% from the measured ones, but small ones can be far off, and in four salts with nearly degenerate d orbitals Fe's Mössbauer splittings were mostly 1.6 to 3 times too large."}, "notes": ["The gradients are those of the magnetic state, whose order, uneven filling of the orbitals or slight distortion can give a site a gradient or an asymmetry that the structure's symmetry forbids. An NQR line leaves out the hyperfine field of that order, which would split it.", "The remaining notes are on the crystal's structure and ground state.", "r²SCAN can give a metal moments that are too large, or that the real one lacks, and can choose the wrong order."], "caution": "Some of these results are doubtful; see the notes after them.", "values": {"sites": null}, "structure": {"cell": {"a": 3.072, "b": 4.301, "c": 8.607}, "sites": [["Ti", "1a", 0, 0, 0], ["Ti", "1c", 0, 0, 0.5], ["Ti", "2r", 0, 0.5, 0.2474], ["Ni", "1f", 0.5, 0.5, 0], ["Ru", "1h", 0.5, 0.5, 0.5], ["Ru", "2s", 0.5, 0, 0.2471]], "relaxed_in": "r²SCAN", "starting_structure": "a calculated one from the Alexandria database"}, "ground_state": {"method": "r²SCAN", "program": "dft", "energy_above_hull_meV_per_atom": 31, "magnetic_order": "antiferromagnetic"}, "notes_on_the_results": {"notes": ["The gradients are for atoms at rest. Vzz is the tensor's principal value of largest size, in 10²¹ V/m², and η its asymmetry. C_Q is the size of eQVzz/h, for ⁴⁹Ti, which has spin 7/2 and Q = +247 mb (Stone, IAEA, INDC(NDS)-0833, 2021). A site's number counts its element's sites in the structure's order. None is given as a value, since a gradient at Ti didn't settle.", "At Ti1, Vzz = +1.81 along b and η = 0.74, so ⁴⁹Ti has C_Q = 10.8 MHz and its highest NQR line at 2.19 MHz.", "The gradient at Ti2 didn't settle, since its Vzz of about −0.24 changes by 0.06 on a coarser mesh of k-points.", "At Ti3, Vzz = +0.86 along c and η = 0.85, so ⁴⁹Ti has C_Q = 5.13 MHz and its highest NQR line at 1.01 MHz. A coarser mesh of k-points changes it by 10%.", "Vzz at other sites: Ni −1.42, Ru1 −0.65 (with η = 0.87, so of unsure sign), Ru2 −0.46.", "At another element's site that isn't called unsure, a coarser mesh of k-points may change the gradient by up to a quarter, or by 0.04 × 10²¹ V/m² where it is small."]}, "run_times": {"this_property": ["r²SCAN single point with electric field gradients, 2 runs (16 atoms, spin-polarised): 41 s (384 k-points) and 62 s (864 k-points) on 16 vCPUs (AMD EPYC)."]}}